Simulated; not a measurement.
{"formula": "C9H12N4O2S", "space_group": "C2/m", "property": "band gap", "method": {"name": "HSE06, without phonons or spin–orbit coupling, but for the values that name the coupling", "program": "dft", "known_error": ""}, "notes": ["HSE06's band edges were sought on its k-mesh, at points where the ground state's bands lie at or near their edges, and where its own levels pointed to a narrower gap. So a place that symmetry doesn't fix is usually taken from those bands, and is only rough.", "Coordinates of k are in the reciprocal axes of the conventional cell."], "structure": {"cell": {"a": 17.511, "b": 6.443, "c": 10.937, "beta": 119.59}, "sites": [["C", "4i", 0.0642, 0, 0.3977], ["C", "4i", 0.0904, 0, 0.945], ["C", "4i", 0.188, 0, 0.0269], ["C", "4i", 0.2088, 0, 0.5853], ["C", "4i", 0.234, 0, 0.1729], ["C", "4i", 0.3181, 0, 0.0273], ["C", "4i", 0.3257, 0, 0.2405], ["C", "4i", 0.3429, 0, 0.8195], ["C", "4i", 0.3814, 0, 0.3962], ["H", "4i", -0.0015, 0, 0.3848], ["H", "4i", 0.063, 0, 1.0153], ["H", "4i", 0.2003, 0, 0.2336], ["H", "4i", 0.2179, 0, 0.7816], ["H", "4i", 0.3431, 0, 0.45], ["H", "4i", 0.4337, 0, 0.0264], ["H", "8j", 0.0667, 0.1367, 0.8771], ["H", "8j", 0.0749, 0.1389, 0.3511], ["H", "8j", 0.0758, 0.3642, 0.5717], ["O", "4i", 0.123, 0, 0.5473], ["O", "4i", 0.2375, 0, 0.5056], ["N", "4i", 0.2307, 0, 0.9529], ["N", "4i", 0.2548, 0, 0.7312], ["N", "4i", 0.3679, 0, 0.1668], ["N", "4i", 0.3671, 0, 0.9589], ["S", "4i", 0.4215, 0, 0.7752]], "relaxed_in": "r²SCAN+rVV10", "starting_structure": "a measured one from the Crystallography Open Database"}, "values": {"band_gap_eV": 3.74, "gap_type": "indirect", "valence_top_at": "near k = (0, 0.42, 0)", "conduction_bottom_at": "zone-boundary point k = (1, 0, −0.5)", "least_direct_gap_eV": 3.77, "least_direct_gap_at": "zone-boundary point k = (1, 0, −0.5)", "band_gap_with_spin_orbit_eV": 3.74}, "ground_state": {"method": "r²SCAN+rVV10", "program": "dft", "energy_above_hull_meV_per_atom": 173, "band_gap_eV": 2.85, "magnetic_order": "none"}, "notes_on_the_results": {"notes": ["Spin–orbit coupling doesn't change the gap in r²SCAN on this structure, and so is taken not to change HSE06's.", "The remaining notes are on the crystal's structure and ground state.", "Its volume ends 8% smaller than in the measured structure from which it began. The calculation leaves out thermal and zero-point expansion."]}, "run_times": {"this_property": ["HSE06 single point with band energies (56 atoms, 30 k-points, bands at 6 k-points): 33 s on 32 vCPUs (AMD EPYC).", "r²SCAN single point, 2 runs (56 atoms): 6 s (24 k-points) and 13 s (72 k-points) on 16 vCPUs (AMD EPYC).", "r²SCAN single point with band energies, 2 runs (56 atoms, 24 k-points): 11 s (bands at 37 k-points) and 14 s (bands at 63 k-points) on 16 vCPUs (AMD EPYC).", "r²SCAN+SOC single point with band energies (56 atoms, 24 k-points, with a search for the band edges over many further k-points): 24 s on 16 vCPUs (AMD EPYC).", "Together these used 36 vCPU-minutes.", "Of these, the runs added for a study of the band edges with spin–orbit coupling (methods run: r²SCAN, r²SCAN+SOC) used 18 vCPU-minutes.", "A calculation may also rest on runs that weren't added for it."]}}